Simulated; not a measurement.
{"formula": "PbCrO4", "space_group": "P2_1/c", "property": "the elastic constants, and the bulk, shear and Young's moduli", "method": {"name": "small strains, starting from the crystal as relaxed in LAK", "program": "VASP 6.6.1", "run_in": "LAK", "as_run": ["VASP strained the relaxed crystal, in LAK."], "by_quantity": ["bulk modulus: LAK, Hill's mean"], "in_general": "The cell is strained slightly along each independent direction, its atoms are relaxed, and the elastic constants are read from the stresses, in the ground state's own method and magnetic order. The moduli are Hill's means for a dense polycrystal at 0 K. They say how a perfect crystal gives at first, and nothing of when it yields or breaks. Our DFT code, VASP or ABINIT gives the forces and stresses, and our own scripts fit the constants to them. Outside our DFT code they also relax the atoms, and they correct VASP's stress for its cutoff."}, "notes": ["VASP strained the relaxed crystal, in LAK."], "caution": "Some of these results are doubtful; see the notes after them.", "values": {"bulk_modulus_in_GPa": 51, "shear_modulus_in_GPa": 18, "Young's_modulus_in_GPa": 49}, "structure": {"cell": {"a": 6.919, "b": 7.499, "c": 8.881, "beta": 127.79}, "sites": [["Pb", "4e", 0.1779, 0.1418, 0.2806], ["Cr", "4e", 0.3242, 0.6596, 0.2041], ["O", "4e", 0.1466, 0.6624, 0.6302], ["O", "4e", 0.1977, 0.5025, 0.2473], ["O", "4e", 0.351, 0.5978, 0.0377], ["O", "4e", 0.3965, 0.2057, 0.1079]], "relaxed_in": "LAK", "starting_structure": "a measured one from the Crystallography Open Database"}, "notes_on_the_results": {"notes": ["Elastic constants in GPa (atoms relaxed under strains of about 1%, x along a and y in the plane of a and b): C₁₁ = 106, C₁₂ = 31.2, C₁₃ = 32.2, C₂₂ = 97.4, C₂₃ = 37.4, C₃₃ = 72.2, C₄₄ = 25.9, C₅₅ = 9.1, C₆₆ = 15.6, C₁₅ = 5.2, C₂₅ = −9.8, C₃₅ = −7.3, C₄₆ = −7.6.", "A polycrystal, by Hill's mean: bulk modulus 51.0 GPa, shear modulus 18.1 GPa, Young's modulus 48.6 GPa, Poisson's ratio 0.34. The crystal is so anisotropic that the mean is only a rough guide, since Reuss's and Voigt's bounds put the shear modulus between 14.4 and 21.8 GPa.", "The constants are rough, as a strained cell's atoms didn't fully settle."], "on_the_method": {"caveats": ["The constants are rough, as a strained cell's atoms didn't fully settle."]}}, "run_times": {"this_calculation": ["The learned potential PET-OMat, finite-difference Hessian to precondition DFT's relaxation, 9 runs (24 atoms): 9 to 17 s each on 4 vCPUs (AMD EPYC), summing to 96 s.", "VASP, LAK relaxation in a fixed cell for the elastic constants, 5 runs (24 atoms, 60 k-points): from 11 min (3 steps) to 66 min (11 steps) on 16 vCPUs, summing to 3.6 h.", "VASP, LAK relaxation in a fixed cell for the elastic constants, 3 runs (24 atoms, 60 k-points): from 32 min (11 steps) to 32 min (9 steps) on 32 vCPUs (AMD EPYC), summing to 95 min.", "VASP, LAK relaxation in a fixed cell for the elastic constants, unconverged (24 atoms, 60 k-points, 26 steps): 1.8 h on 32 vCPUs (AMD EPYC).", "VASP, LAK single point for the elastic constants (24 atoms, 60 k-points): 7.8 min on 16 vCPUs (Intel Xeon).", "Together these used 168 vCPU-hours."]}}